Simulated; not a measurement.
{"formula": "Zn4O(AsO4)2", "space_group": "P2_1/c", "property": "self-trapping of a carrier as a small polaron", "of": {"carrier": "electron"}, "method": {"name": "r²SCAN supercell at one k-point, searched from several distortions in PBEsol, with the carrier's self-interaction avoided by taking its energy from an orbital of the distorted, neutral cell and its forces from a run with a twentieth of it, and corrected for the cell's size", "program": "VASP 6.6.1, with our DFT code for the permittivities, and pydefect 0.10.1 for the correction", "known_error": "In 34 cases in oxides and halides, of which only three were free holes, it agreed with measurement on whether a carrier traps itself."}, "notes": ["The remaining notes are on the crystal's structure and ground state.", "The gap of an oxide of Zn, Cd, In or tetravalent Sn in r²SCAN is often half the real one."], "caution": "Some of these results are doubtful; see the notes after them.", "structure": {"cell": {"a": 9.798, "b": 8.184, "c": 10.41, "beta": 120.9}, "sites": [["Zn", "4e", 0.0162, 0.1927, 0.0059], ["Zn", "4e", 0.295, 0.7428, 0.9578], ["Zn", "4e", 0.3457, 0.1816, 0.5226], ["Zn", "4e", 0.3986, 0.0207, 0.8453], ["As", "4e", 0.0013, 0.5166, 0.2146], ["As", "4e", 0.3431, 0.5048, 0.7348], ["O", "4e", 0.022, 0.0001, 0.1363], ["O", "4e", 0.055, 0.6572, 0.8867], ["O", "4e", 0.1053, 0.1709, 0.4043], ["O", "4e", 0.1931, 0.5725, 0.2838], ["O", "4e", 0.2604, 0.6631, 0.6154], ["O", "4e", 0.278, 0.1799, 0.1547], ["O", "4e", 0.3246, 0.5244, 0.8869], ["O", "4e", 0.4545, 0.0147, 0.6927], ["O", "4e", 0.4947, 0.1742, 0.0087]], "relaxed_in": "r²SCAN", "starting_structure": "a measured one from the Crystallography Open Database"}, "values": {"trapping_energy_eV": 0.0}, "ground_state": {"method": "r²SCAN", "program": "our DFT code", "energy_above_hull_meV_per_atom": 0, "magnetic_order": "none"}, "notes_on_the_results": {"notes": ["The supercell has 120 atoms, and its images lie 10.4 Å apart. In that cell, at one mean-value k-point, away from Γ, VASP relaxed five starting distortions with PBEsol, and then with r²SCAN the two lowest that stayed localised and the likeliest that didn't. In r²SCAN, at that k-point, the undistorted cell's lowest empty orbital is 54% on O, 32% on Zn and 14% on As, counting only what lies within spheres about the atoms, which would miss much of it if it is s-like. The electron's level is the energy of the lowest empty orbital of the distorted, neutral cell.", "A localised electron is only metastable, and costs 0.37 eV more than a free one at the conduction-band bottom. So the trapping energy is given as 0. Its level lies 1.70 eV below that edge, and the distortion costs 2.07 eV.", "25% of its orbital is on one As, with 57% in all on three O nearby. The As's 4 bonds to O, of 1.69 to 1.73 Å, lengthen by between 0.05 and 0.18 Å. The As moves 0.21 Å relative to those neighbours.", "These energies already include pydefect's correction for the cell's small size, mostly for the ions' polarisation beyond it. It lowers the electron's energy by 0.35 eV and deepens its level by 0.66 eV, but those parts depend on the supercell, and only the totals belong to the crystal. The correction uses a high-frequency permittivity of 3.5 to 3.6 by axis, and a static permittivity of 8.8 to 14.5 by axis.", "A starting distortion around a single atom was calculated for Zn and As, and for no other element. A lower state may have been missed, since the starting structures covered two of the four sites of Zn.", "Another form of this crystal is 1 meV per atom lower, so this one may be unstable to a distortion that this supercell can't hold."]}, "run_times": {"this_property": ["Our DFT code, r²SCAN single point (60 atoms, 16 k-points): 12 s on 16 vCPUs (AMD EPYC).", "Our DFT code, r²SCAN DFPT Γ-point phonons, permittivity and Born charges with their ground state (60 atoms, 24 k-points, further k-points of its own for the field's response): 12 min on 16 vCPUs (AMD EPYC).", "pydefect, finite-size charge corrections, 4 runs: 3 to 6 s each on 4 vCPUs (AMD EPYC), summing to 18 s."]}}